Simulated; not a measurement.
{"formula": "Ag2PdO2", "space_group": "C2/m", "property": "band gap under pressure", "method": {"name": "r²SCAN, from cells of slightly less and more volume with the shape and atoms relaxed, at 0 K", "program": "dft", "known_error": "In our tests of r²SCAN on nine mostly stiff crystals without moments, the gap's dE/d ln V was on average 1.0 eV from the measured one and its dE/dP 7 meV per GPa, though a soft crystal's error per GPa can be many times that."}, "notes": ["The remaining notes are on the crystal's structure and ground state.", "r²SCAN puts Cu's and Ag's filled d levels too high, so such a compound's gap is typically 0.8 to 1.5 eV too narrow, and can close."], "caution": "Some of these results are doubtful; see the notes after them.", "values": {"gap_slope_with_pressure_meV_per_GPa": null, "gap_slope_with_log_volume_eV": null, "least_direct_gap_slope_with_log_volume_eV": -1.6, "hydrostatic_bulk_modulus_GPa": 93.6}, "structure": {"cell": {"a": 10.014, "b": 2.996, "c": 5.104, "beta": 117.82}, "sites": [["Ag", "4i", 0.1785, 0, 0.7318], ["Pd", "2a", 0, 0, 0], ["O", "4i", 0.4003, 0, 0.7068]], "relaxed_in": "r²SCAN", "starting_structure": "a calculated one from the Alexandria database"}, "ground_state": {"method": "r²SCAN", "program": "dft", "energy_above_hull_meV_per_atom": 49, "band_gap_eV": 0.75, "magnetic_order": "none"}, "notes_on_the_results": {"notes": ["With 2% less and more volume (steps of 0.02 in ln V), and the shape and atoms relaxed, the pressure changes by +1.95 and −1.79 GPa, which is a bulk modulus of 93.6 GPa. Each 1% of volume changes a by 0.69%, b by 0.20% and c by −0.10%, and the angles too.", "The r²SCAN gap changes by +9 meV when squeezed and by −34 meV when stretched. Those make no single slope, as the bottom of the conduction bands moves to another k-point when stretched. The squeezed side alone gives a dE/d ln V of −0.47 eV and the stretched side −1.71, and neither counts as a result.", "The least direct gap changes by +31 meV when squeezed and by −32 meV when stretched, so its dE/d ln V is −1.60 eV and its dE/dP is 17.1 meV per GPa.", "The remaining notes are on the crystal's structure and ground state.", "Another structure of this formula, a measured one (COD 1509691) in space group Immm, lies 16 meV per atom below the crystal."]}, "run_times": {"this_property": ["r²SCAN relaxation in a fixed cell, 9 runs (5 atoms, 640 k-points): from 6 s (1 step) to 14 s (3 steps) on 16 vCPUs (Intel Xeon), summing to 94 s.", "r²SCAN single point with band energies, 3 runs (5 atoms): from 10 s (324 k-points, bands at 109 k-points) to 11 s (384 k-points, bands at 109 k-points) on 4 vCPUs (Intel Xeon), summing to 31 s.", "Together these used 27 vCPU-minutes."]}}